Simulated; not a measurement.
{"formula": "P", "space_group": "P2/m", "property": "orbital make-up of the electronic states", "method": {"name": "r²SCAN+rVV10, with Löwdin's projections of the states", "program": "our DFT code", "known_error": "In our tests on 61 crystals, our DFT code and VASP agreed within 0.05 eV on a centre and 1 point on a share nine times in ten, but another choice of orbitals often changes a share by 10 to 60% of itself, and typically moves a centre by 0.1 eV, or by 0.3 for an early metal's d and 0.7 for a metal's p."}, "notes": ["Our DFT code projects the states on free atoms' orbitals, made orthogonal by Löwdin's method, and our own script averages over energy, so counts and shares are approximate.", "A shell's centre is the mean energy of the middle 80% of its filled states, over all its element's atoms, and its marks are the means around their 10% and 90% points. Its count includes its share of the bonds, so a formally empty shell has one too.", "Energies are from the valence-band top, and states are counted down to −17 eV. A shell may have gaps between its marks, so its centre is a mean and needn't be a level. Weight in a distant band can pull a mark far out, and the centre too.", "The shares of the highest filled and the lowest empty state are means over any states that are degenerate with them. Those within 0.3 eV can differ, since a flatter band nearby can outweigh that state.", "The rest of the states lies in shells that aren't named, such as most elements' outer s, or in no orbital, as between the atoms."], "caution": "The crystal's structure or ground state is in some doubt; see the notes after the results.", "structure": {"cell": {"a": 4.509, "b": 3.294, "c": 5.604, "beta": 103.94}, "sites": [["P", "2m", 0.0298, 0, 0.306], ["P", "2n", 0.3572, 0.5, 0.3055]], "relaxed_in": "r²SCAN+rVV10", "starting_structure": "a calculated one from the Alexandria database"}, "values": {"filled_shells": {"P 3p": {"electrons_per_atom": 3.3, "centre_eV": -4.46, "lower_mark_eV": -10.8, "upper_mark_eV": -1.3}}, "shares_within_0.3_eV_of_the_valence_band_top_percent": {"P 3p": 88, "the rest": 12}, "shares_within_0.3_eV_of_the_conduction_band_bottom_percent": {"P 3p": 73, "the rest": 27}, "shares_of_the_highest_filled_state_percent": {"P 3p": 90, "the rest": 10}, "shares_of_the_lowest_empty_state_percent": {"P 3p": 71, "the rest": 29}}, "ground_state": {"method": "r²SCAN+rVV10", "program": "our DFT code", "energy_above_hull_meV_per_atom": 14, "magnetic_order": "none"}, "notes_on_the_results": {"notes": ["The remaining notes are on the crystal's structure and ground state.", "The crystal lies 14 meV per atom above another structure of this formula, in space group P2/c.", "In r²SCAN+rVV10, a gap as narrow as this crystal's is often half the real one, or less."]}, "run_times": {"this_property": ["Our DFT code, r²SCAN+rVV10 single point with density of states (4 atoms, 378 k-points, 2,210-point k-mesh for the density of states): 6 s on 16 vCPUs (AMD EPYC)."]}}